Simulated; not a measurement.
{"formula": "CaRu2CP", "space_group": "Cmcm", "property": "optical response and colour of a metal", "method": {"name": "r²SCAN", "program": "dft", "known_error": "In our tests on 21 metals, its reflectance near 633 nm missed the measured one by 4 percentage points in the median, but by 19 to 28 in copper, TiN and AuAl₂, and in an earlier test by 38 in VN."}, "notes": ["The spectrum is that of independent particles, without local fields or spin–orbit coupling. The free electrons' damping isn't calculated, but taken as 0.1 eV. The transitions between bands are smeared by 0.1 eV, and their lifetimes, which would smooth peaks and dips, are left out.", "A reflectance is a flat surface's at normal incidence, and the colour is that of its mirror reflection in daylight. They and ε are means over polarisations. The film is free-standing and has that mean ε, and the sunlight is AM1.5G. The sphere is far smaller than the wavelength, and a value for a range is a mean over photon energy. The dip is the lowest clear local minimum from 390 to 750 nm, and its place is only rough.", "The lowest plasmon is taken as the first energy at which ε₁ rises through zero with an ε₂ under 2, or under 5 if that zero is sharp. The strongest peak of energy loss can lie far higher. Over 8 eV ε₁ often grazes zero, so the plasmon can be many eV wide, and another zero could have counted. Its energy hasn't been tested against measurement."], "structure": {"cell": {"a": 3.81, "b": 10.883, "c": 7.071}, "sites": [["Ca", "4c", 0, 0.457, 0.25], ["Ru", "8f", 0, 0.1656, 0.0532], ["C", "4a", 0, 0, 0], ["P", "4c", 0, 0.7315, 0.25]], "relaxed_in": "r²SCAN", "starting_structure": "a calculated one, made by putting other elements into a structure from the Materials Project or the Crystallography Open Database and relaxing it with the learned potential PET-OMat"}, "values": {"unscreened_plasma_energy_of_free_electrons_eV": 3.5, "least_unscreened_plasma_energy_over_polarisations_eV": 3.31, "polarisation_of_plasmon_and_onset": "along a", "lowest_plasmon_eV": 18.43, "interband_onset_eV": null, "reflectance_percent": {"450 nm": 44, "550 nm": 44, "633 nm": 43, "650 nm": 43}, "permittivity_at_633_nm": {"ε1": 5.7, "ε2": 15}, "dip_in_reflectance": {"wavelength_nm": 580, "reflectance_percent": 43}, "interband_ε2": {"0.5 eV": 38, "0.75 eV": 32, "1 eV": 28, "1.25 eV": 21, "1.5 eV": 16, "2 eV": 14, "3 eV": 17, "5 eV": 7.2}, "colour_CIELAB": {"L*": 72, "a*": -1, "b*": -1, "C*": 1}, "sunlight_absorbed_by_an_opaque_piece_percent": 50, "daylight_through_a_10_nm_film_percent": 29, "width_of_hyperbolic_range_eV": 0.0, "absorption_of_a_small_sphere_in_water_um2_per_um3": {"400 to 700 nm": 13, "700 to 1350 nm": 7.7}, "mean_interband_ε2_from_800_to_2500_nm": 26}, "ground_state": {"method": "r²SCAN", "program": "dft", "energy_above_hull_meV_per_atom": 28, "magnetic_order": "none"}, "notes_on_the_results": {"notes": ["The free electrons' plasma energy is 3.50 eV (3.8 along a, 3.3 along b and 3.4 along c). The plasmon is given for light polarised along a, where the crystal conducts best. That polarisation's ε₁ first rises through zero at 1.45 eV, but with an ε₂ of 11 that is too damped to count as a plasmon. The lowest zero that is sharp, or has little loss, is the plasmon at 18.43 eV.", "For light polarised along a, the ε₂ of the transitions between bands is already over 1 at 0.3 eV, the lowest energy that is looked at, so no onset is given. A clear window, in which it stays under 1 just above the plasmon, is looked for only where the plasmon lies under 5 eV.", "At 633 nm, by axis, ε is 5.0 + 11i along a, 4.5 + 19i along b and 7.5 + 15i along c. Depending on the polarisation, it reflects 38% along a, 49% along b and 43% along c, a contrast of 12 points by the unrounded values.", "The absorption of a small sphere of it in water has no strong, clear peak between 0.5 and 5 eV, but rises to 59 μm² per μm³ by 5 eV. The sphere's plasmon needs ε₁ near −3.5 and a small ε₂.", "From 3.24 eV to 8 eV, the highest that is looked at, ε₁ is negative for one polarisation and positive for another, and that is the widest of several such stretches. But to count as hyperbolic it has to be larger in size than ε₂ in both, and no such range is 0.05 eV wide. Within that stretch it comes nearest at 7.04 eV, where ε is 2.2 + 5.2i along a, −1.9 + 4.7i along b and 0.30 + 4.9i along c."]}, "run_times": {"this_property": ["r²SCAN single point with independent-particle optics (10 atoms, 384 k-points, 129 bands, k·p interpolation between the k-points): 1.7 min on 4 vCPUs (AMD EPYC)."]}}